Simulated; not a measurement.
{"formula": "Li4AlAsO6", "space_group": "C2", "property": "effective masses", "method": {"name": "r²SCAN without spin–orbit coupling or phonons, as the bare bands' conductivity masses, averaged over each edge's carriers at 300 K", "program": "The DFT code and BoltzTraP2 26.3.1", "known_error": "In our tests against HSE06 with spin–orbit coupling, r²SCAN's mean masses were 8% off for the electrons of 12 semiconductors and 13% off for the holes of nine, which were mostly too light."}, "notes": ["A carrier's mass is the harmonic mean over directions.", "The distance to the next band is the least at one k-point, among the states within 0.1 eV of the edge.", "Coordinates of k are in the reciprocal axes of the conventional cell.", "The remaining notes are on the crystal's structure and ground state.", "The gap in r²SCAN is typically 20 to 30% too narrow, by our tests."], "values": {"electron_mass_mₑ": 0.77, "electron_masses_by_direction_mₑ": {"at 14° from the normal to the bc plane": 0.64, "along b": 0.69, "at 14° from c": 1.1}, "electron_density_of_states_mass_mₑ": 0.77, "effective_density_of_conduction_states_at_300_K_per_cm3": 1.7e+19, "conduction_bottom_at": "Γ", "distance_to_the_next_conduction_band_eV": 3.54, "hole_mass_mₑ": 1.9, "hole_masses_by_direction_mₑ": {"along [101]": 1.1, "along b": 2.4, "along [10−1]": 4.5}, "hole_density_of_states_mass_mₑ": 2.3, "effective_density_of_valence_states_at_300_K_per_cm3": 8.7e+19, "valence_top_at": "zone-boundary point k = (0, 1, 0)", "distance_to_the_next_valence_band_eV": 0.17}, "structure": {"cell": {"a": 4.892, "b": 8.455, "c": 5.007, "beta": 109.35}, "sites": [["Li", "2a", 0, 0, 0], ["Li", "2a", 0, 0.3208, 0], ["Li", "2a", 0, 0.6534, 0], ["Li", "2b", 0, 0.1592, 0.5], ["Al", "2b", 0, 0.8263, 0.5], ["As", "2b", 0, 0.4917, 0.5], ["O", "4c", 0.212, 0.6546, 0.7218], ["O", "4c", 0.2374, 0.481, 0.2822], ["O", "4c", 0.248, 0.3428, 0.7207]], "relaxed_in": "r²SCAN", "starting_structure": "a calculated one from the Open Quantum Materials Database"}, "ground_state": {"method": "r²SCAN", "program": "dft", "energy_above_hull_meV_per_atom": 60, "magnetic_order": "none"}, "run_times": {"this_property": ["r²SCAN single point with band energies (12 atoms, 100 k-points, bands at 159 k-points): 19 s on 4 vCPUs (Intel Xeon).", "r²SCAN single point with band energies, 4 runs (12 atoms, 100 k-points): from 6 s (bands at 262 k-points) to 9 s (bands at 320 k-points) on 16 vCPUs (Intel Xeon), summing to 28 s.", "BoltzTraP2, band interpolation and Boltzmann transport (12 atoms, 5 bands, 686 irreducible k-points): 11 s on 4 vCPUs (AMD EPYC).", "Together these used 9.5 vCPU-minutes."]}}